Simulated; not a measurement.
{"subject": "A step of wet etching: the Ga–P bond of Ga(OH)₂(H₂O)–PH₂, attacked in water by HBr, with 3 further water molecules", "context": "The cluster is a free molecule that stands for one site of GaP, with no lattice to hold it. A metal starts with at most four neighbours here, fewer than it has in many solids, and so may react far more easily than its film. Its levels include its uptake of water, which is taken to be fast, so they aren't like for like with a nonmetal's. It can take up only the case's own few waters, which it shares with any second metal, so it may still have too few. The etchant is met in hydrobromic acid. Clusters and etchants are crossed systematically, so this needn't be a workable etch, and one step's rate isn't a film's etch rate.", "cluster_smiles": "[OH][Ga:1]([OH])(<-[OH2])[PH2:2]", "etchant_smiles": "[BrH:3]", "numbered_atoms": "1 is the centre, 2 leaves it, and 3 or an atom like it attacks. Protons on N, O, S and halogens are free to move, so the names are of the starting forms.", "total_charge": 0, "method": {"search": "A learned potential (OrbMol-v2), with a correction for the solvent that we fitted to DFT, searched at random for the complexes, intermediates and saddles, with protons passing directly or by way of the other molecules. It kept only paths on which the named etchant breaks the named bond, though a water may bind the centre too, and which leave the cluster's other bonds whole. So an attack by another of the molecules, on another bond or on a capping group may be faster. Most of that search ran on a quicker network that we taught to copy the potential, which then refined the lowest. A second search tried more of the waters on each metal, and other ways of sharing them and their protons, at the minima and saddles of the likelier paths, and a third did so again at those that then seemed to decide the barrier. DFT converged those that seemed clearly lower, and ωB97M-V chose among them. B3LYP-D4 binds each of a metal's ligands about 10 kJ/mol more weakly than ωB97M-V. That, and its liking for H₃O⁺, were then allowed for in choosing those forms, the paths and the side wells. All structures are closed shells, so no path by way of radicals, or of the solid's own electrons and holes, was searched.", "structures_and_vibrations": "B3LYP-D4 in PySCF, in a C-PCM continuum of water with SMD's radii (but at least 2 Å for metals), then converged the lowest candidates, followed each saddle downhill to both its ends by relaxations in short steps, and gave the vibrations, by differences of its forces. Its basis is def2-SVP on H to F, and def2-TZVP on heavier atoms without the main groups' f functions, with diffuse functions on N, chalcogens and halogens. Every structure, vibration and energy here is from DFT or beyond. ", "energies": "Final energies are single points by PySCF, in the def2-TZVPD basis with density fitting, in SMD's continuum of water at 25 °C, with SMD18's radii for Br and I and at least 2 Å for each metal. Elements past Kr have def2's scalar-relativistic core potentials, and there is no other relativity, no spin–orbit coupling and no counterpoise correction. The second continuum is C-PCM, with 1.2 times the van der Waals radii (1.32 Å for H, and at least 2.4 Å for metals) and no surface tensions. The values in a vacuum are on the same structures. There most ions with two or more negative charges don't bind their last electrons, which only the basis holds in. CCSD(T) is a composite estimate of its basis limit in a vacuum, with ωB97M-V's solvation energy added: Hartree–Fock in quadruple zeta, MP2's correlation extrapolated from triple and quadruple zeta (both by PySCF), and Psi4's DLPNO-CCSD(T) less its local MP2 in triple zeta, with its normal cut-offs, but for a tight one on pairs and looser ones on triples. The bases are jun-cc-pV(n+d)Z for H, B to F and Al to Cl, cc-pwCVnZ for the d block, and aug-cc-pwCVnZ less its highest diffuse shell for the heavier p block, with core potentials from Cu on. The d block's outer cores and the heavier p block's d shells are correlated, and other cores are frozen. On 14 small reactions of ours, the local approximation was 0.014 eV (0.6% of their mean size) from canonical CCSD(T) on average, and at most 0.04 eV (3%), and bound every complex a little too weakly.", "charges_and_bond_orders": "Charges, Wiberg's bond orders (both in intrinsic atomic orbitals) and frontier levels are ωB97M-V's in SMD. Atoms are numbered by their lines in that point's own structure, and angles are in degrees.", "free_energies": "A free energy adds to each method's energy the zero-point and thermal terms of a rigid rotor and harmonic oscillator, with Grimme's free-rotor entropy for soft modes, at 1 mol/L. Each state is the lowest arrangement that was found for it, with no symmetry number or entropy of conformers, so values are for one bond. Changes of conformer and of hydrogen bonds, the moves of protons away from an intermediate's centre or within the reactants' and products' complexes, and a metal's uptake of water are all taken to be fast.", "barriers_and_rates": "The barrier is the largest rise in free energy along the path, from the separate reactants, their complex, or any intermediate that is reached before that rise's top. B3LYP-D4, with estimated thermal terms, judges which minima off the path are so reached. But where such a minimum seemed deep enough to raise the barrier, and its way in lay within about 30 kJ/mol of that top, ωB97M-V at 25 °C settles it for all methods. Every method's barrier is along the path that is lowest by ωB97M-V, which needn't be its own lowest. Rates are Eyring's, with no tunnelling or recrossing. The continuum is that of pure water at 25 °C at every temperature, which is a rough stand-in for a hot or concentrated bath, and its own entropy is counted in the energy. Bringing molecules together costs a gas's entropy here, so a barrier from the separate reactants probably grows too fast with temperature, by roughly 15 kJ/mol in 100 K, and these rates give no reliable activation energy."}, "known_errors": "These calculations missed their check against measurements, in every method. On 31 measured rates of molecules in water, ωB97M-V's barriers are 13 kJ/mol (17%) off on average, which is over a hundredfold in rate. It orders 49 of 53 clearly different pairs of molecules' rates rightly, but its differences are about as far off as the measured ones are large. Against 19 etch rates of Si, Ge and their compounds, each taken as one site's barrier, it's 27 kJ/mol (30%) off, and orders only 16 of 21 clear pairs rightly, so it doesn't predict selectivities. Its 22 activation energies are 30 kJ/mol (51%) too low on average. No molecule tested an oxidation, fluoride's attack on Si, or any bond of Si or Ge but Si–O, and nothing tested HfO₂, ZrO₂, a low-k film or any III–V compound but AlN. For metals, ωB97M-V's barriers are 15 kJ/mol (29%) too low on average for eight exchanges on dissolved Al and Ga. Against nine etch rates of metals' oxides they are 44 (54%) too low, and order only 8 of 14 clear pairs rightly. In our own tests, three new searches in place of the one, with an earlier and less thorough way of following them up, moved 102 barriers by 4 kJ/mol (6%) on average, 13 of them by over 10, and by at most 26. Converging and vibrating the structures again in a triple-zeta basis on every atom moved 21 smaller cases' barriers by 1.2 kJ/mol (1.4%) on average, and by at most 4. The forces leave out the grid's response. Adding it, on a finer grid, moved 34 structures' free energies by 0.3 kJ/mol on average (0.4% of a typical barrier), and by at most 3.", "separate_reactants": {"about": "The zero of every level is the cluster alone at 1 mol/L, and the etchant together with its waters at 1 mol/L, each in the continuum. That leaves out the coming together of Br⁻ and H₃O⁺ from a dilute bath, whose free energy is +25 kJ/mol by ωB97M-V at 1 mol/L, from three waters round each. Its metal has taken up no more water there, so the other levels include any that it then binds.", "cluster": {"centre": "Ga2", "centre's_charge": 1.12, "centre's_neighbours": [{"atoms": "Ga2–P5", "group": "PH₂, which leaves", "length_ang": 2.334, "bond_order": 0.93, "charge": -0.23}, {"atoms": "Ga2–O1", "group": "OH", "length_ang": 1.851, "bond_order": 0.69, "charge": -0.94, "hydrogen_bonds_accepted": 0, "angle_from_the_leaving_atom": 122}, {"atoms": "Ga2–O3", "group": "OH", "length_ang": 1.849, "bond_order": 0.69, "charge": -0.94, "hydrogen_bonds_accepted": 0, "angle_from_the_leaving_atom": 123}, {"atoms": "Ga2–O4", "group": "OH₂", "length_ang": 2.085, "bond_order": 0.33, "charge": -0.68, "hydrogen_bonds_accepted": 0, "angle_from_the_leaving_atom": 106}], "highest_filled_eV": -9.185, "lowest_empty_eV": 0.52}, "etchant_with_its_waters": {"molecules": "Br⁻ + H₃O⁺ + 2 H₂O", "highest_filled_eV": -9.061}}, "mechanism": "binding first: the metal takes a new group, beside its waters or in place of one, and the bond breaks afterwards", "lowest_path_found": [{"point": "the reactants' complex", "molecules": "GaH₇PO₃⁺ + Br⁻ + 3 H₂O", "free_energy_at_25_C_kJ_per_mol": {"ωB97M-V": -29.1, "PBE0-D3(BJ)": -30.9, "r²SCAN-D4": -29.3, "LC-ωPBE-D3(BJ)": -24.7, "CCSD(T)": -26.6, "ωB97M-V in C-PCM": -36.4}, "energy_without_thermal_terms_by_ωB97M-V_kJ_per_mol": -95.3, "centre": "Ga2", "centre's_charge": 1.12, "centre's_neighbours": [{"atoms": "Ga2–P5", "group": "PH₂, which leaves", "length_ang": 2.316, "bond_order": 1.0, "charge": -0.17}, {"atoms": "Ga2–O1", "group": "OH₂", "length_ang": 1.997, "bond_order": 0.42, "charge": -0.7, "hydrogen_bonds_accepted": 0, "angle_from_the_leaving_atom": 111}, {"atoms": "Ga2–O3", "group": "OH", "length_ang": 1.848, "bond_order": 0.69, "charge": -0.9, "hydrogen_bonds_accepted": 1, "angle_from_the_leaving_atom": 132}, {"atoms": "Ga2–O4", "group": "OH₂", "length_ang": 1.958, "bond_order": 0.46, "charge": -0.71, "hydrogen_bonds_accepted": 0, "angle_from_the_leaving_atom": 112}]}, {"point": "saddle 1", "what": "Between the two ends of its descents, Ga2–Br6 forms.", "unstable_mode_per_cm": "26i", "that_mode_mostly_changes": ["Ga2–Br6"], "free_energy_at_25_C_kJ_per_mol": {"ωB97M-V": -18.6, "PBE0-D3(BJ)": -18.2, "r²SCAN-D4": -17.2, "LC-ωPBE-D3(BJ)": -14.3, "CCSD(T)": -13.0, "ωB97M-V in C-PCM": -35.5}, "energy_without_thermal_terms_by_ωB97M-V_kJ_per_mol": -85.3, "centre": "Ga2", "centre's_charge": 1.03, "centre's_neighbours": [{"atoms": "Ga2–P5", "group": "PH₂, which leaves", "length_ang": 2.323, "bond_order": 0.98, "charge": -0.18}, {"atoms": "Ga2–O1", "group": "OH", "length_ang": 1.859, "bond_order": 0.65, "charge": -0.88, "hydrogen_bonds_accepted": 1, "angle_from_the_leaving_atom": 127}, {"atoms": "Ga2–O3", "group": "OH₂", "length_ang": 1.994, "bond_order": 0.42, "charge": -0.7, "hydrogen_bonds_accepted": 0, "angle_from_the_leaving_atom": 107}, {"atoms": "Ga2–O4", "group": "OH₂", "length_ang": 1.983, "bond_order": 0.42, "charge": -0.71, "hydrogen_bonds_accepted": 0, "angle_from_the_leaving_atom": 117}, {"atoms": "Ga2–Br6", "group": "Br", "length_ang": 3.173, "bond_order": 0.24, "charge": -0.76, "hydrogen_bonds_accepted": 1, "angle_from_the_leaving_atom": 86}]}, {"point": "intermediate 1", "what": "an intermediate with the bond whole, and a new group other than water on the metal", "molecules": "GaH₅PO₂Br + 4 H₂O", "free_energy_at_25_C_kJ_per_mol": {"ωB97M-V": -47.5, "PBE0-D3(BJ)": -54.1, "r²SCAN-D4": -49.2, "LC-ωPBE-D3(BJ)": -49.6, "CCSD(T)": -49.1, "ωB97M-V in C-PCM": -60.2}, "energy_without_thermal_terms_by_ωB97M-V_kJ_per_mol": -107.9, "centre": "Ga2", "centre's_charge": 0.89, "centre's_neighbours": [{"atoms": "Ga2–P5", "group": "PH₂, which leaves", "length_ang": 2.333, "bond_order": 0.95, "charge": -0.2}, {"atoms": "Ga2–O1", "group": "OH", "length_ang": 1.881, "bond_order": 0.59, "charge": -0.84, "hydrogen_bonds_accepted": 2, "angle_from_the_leaving_atom": 117}, {"atoms": "Ga2–O3", "group": "OH₂", "length_ang": 1.961, "bond_order": 0.46, "charge": -0.72, "hydrogen_bonds_accepted": 0, "angle_from_the_leaving_atom": 113}, {"atoms": "Ga2–Br6", "group": "Br", "length_ang": 2.399, "bond_order": 0.85, "charge": -0.4, "hydrogen_bonds_accepted": 0, "angle_from_the_leaving_atom": 116}]}, {"point": "saddle 2", "what": "Between the two ends of its descents, H13 moves from O4 to P5, H19 moves from O1 to O9 and H21 moves from O9 to O4.", "unstable_mode_per_cm": "1113i", "that_mode_mostly_changes": ["O4–H13", "P5–H13"], "free_energy_at_25_C_kJ_per_mol": {"ωB97M-V": 25.9, "PBE0-D3(BJ)": 6.6, "r²SCAN-D4": 6.3, "LC-ωPBE-D3(BJ)": 11.5, "CCSD(T)": 25.1, "ωB97M-V in C-PCM": 12.1}, "energy_without_thermal_terms_by_ωB97M-V_kJ_per_mol": -29.7, "centre": "Ga2", "centre's_charge": 0.96, "centre's_neighbours": [{"atoms": "Ga2–P5", "group": "PH₃, which leaves", "length_ang": 2.37, "bond_order": 0.76, "charge": 0.03}, {"atoms": "Ga2–O1", "group": "OH", "length_ang": 1.863, "bond_order": 0.63, "charge": -0.9, "hydrogen_bonds_accepted": 1, "angle_from_the_leaving_atom": 109}, {"atoms": "Ga2–O3", "group": "OH", "length_ang": 1.864, "bond_order": 0.63, "charge": -0.88, "hydrogen_bonds_accepted": 1, "angle_from_the_leaving_atom": 111}, {"atoms": "Ga2–Br6", "group": "Br", "length_ang": 2.399, "bond_order": 0.85, "charge": -0.4, "hydrogen_bonds_accepted": 0, "angle_from_the_leaving_atom": 112}], "other_changing_bonds": [{"atoms": "O4–H13", "length_ang": 1.319, "bond_order": 0.33}, {"atoms": "P5–H13", "length_ang": 1.638, "bond_order": 0.6}]}, {"point": "intermediate 2", "what": "an intermediate with the bond whole, and a new group other than water on the metal", "molecules": "GaH₇PO₃Br + 3 H₂O", "free_energy_at_25_C_kJ_per_mol": {"ωB97M-V": -26.0, "PBE0-D3(BJ)": -22.7, "r²SCAN-D4": -27.7, "LC-ωPBE-D3(BJ)": -30.7, "CCSD(T)": -21.0, "ωB97M-V in C-PCM": -38.5}, "energy_without_thermal_terms_by_ωB97M-V_kJ_per_mol": -83.7, "centre": "Ga2", "centre's_charge": 1.01, "centre's_neighbours": [{"atoms": "Ga2–P5", "group": "PH₃, which leaves", "length_ang": 2.652, "bond_order": 0.46, "charge": 0.24}, {"atoms": "Ga2–O1", "group": "OH", "length_ang": 1.864, "bond_order": 0.63, "charge": -0.89, "hydrogen_bonds_accepted": 1, "angle_from_the_leaving_atom": 84}, {"atoms": "Ga2–O3", "group": "OH", "length_ang": 1.865, "bond_order": 0.63, "charge": -0.89, "hydrogen_bonds_accepted": 1, "angle_from_the_leaving_atom": 92}, {"atoms": "Ga2–O4", "group": "OH₂", "length_ang": 2.085, "bond_order": 0.34, "charge": -0.71, "hydrogen_bonds_accepted": 0, "angle_from_the_leaving_atom": 174}, {"atoms": "Ga2–Br6", "group": "Br", "length_ang": 2.403, "bond_order": 0.82, "charge": -0.4, "hydrogen_bonds_accepted": 0, "angle_from_the_leaving_atom": 91}]}, {"point": "saddle 3", "what": "Between the two ends of its descents, Ga2–P5 breaks.", "unstable_mode_per_cm": "60i", "that_mode_mostly_changes": ["Ga2–P5"], "free_energy_at_25_C_kJ_per_mol": {"ωB97M-V": -31.0, "PBE0-D3(BJ)": -24.1, "r²SCAN-D4": -28.6, "LC-ωPBE-D3(BJ)": -31.6, "CCSD(T)": -27.5, "ωB97M-V in C-PCM": -42.6}, "energy_without_thermal_terms_by_ωB97M-V_kJ_per_mol": -85.0, "note": "By ωB97M-V, with the thermal terms, it lies under a neighbouring minimum, and so is no barrier from that side.", "centre": "Ga2", "centre's_charge": 1.08, "centre's_neighbours": [{"atoms": "Ga2–P5", "group": "PH₃, which leaves", "length_ang": 3.108, "bond_order": 0.23, "charge": 0.13}, {"atoms": "Ga2–O1", "group": "OH", "length_ang": 1.848, "bond_order": 0.64, "charge": -0.88, "hydrogen_bonds_accepted": 1, "angle_from_the_leaving_atom": 76}, {"atoms": "Ga2–O3", "group": "OH", "length_ang": 1.846, "bond_order": 0.66, "charge": -0.89, "hydrogen_bonds_accepted": 1, "angle_from_the_leaving_atom": 85}, {"atoms": "Ga2–O4", "group": "OH₂", "length_ang": 2.007, "bond_order": 0.4, "charge": -0.7, "hydrogen_bonds_accepted": 0, "angle_from_the_leaving_atom": 172}, {"atoms": "Ga2–Br6", "group": "Br", "length_ang": 2.369, "bond_order": 0.87, "charge": -0.37, "hydrogen_bonds_accepted": 0, "angle_from_the_leaving_atom": 86}]}, {"point": "the products' complex", "molecules": "GaH₄O₃Br + H₃P + 3 H₂O", "free_energy_at_25_C_kJ_per_mol": {"ωB97M-V": -43.4, "PBE0-D3(BJ)": -41.4, "r²SCAN-D4": -43.9, "LC-ωPBE-D3(BJ)": -46.4, "CCSD(T)": -44.4, "ωB97M-V in C-PCM": -55.8}, "energy_without_thermal_terms_by_ωB97M-V_kJ_per_mol": -91.2, "centre": "Ga2", "centre's_charge": 1.17, "centre's_neighbours": [{"atoms": "Ga2–P5", "group": "PH₃, which leaves", "length_ang": 4.172, "bond_order": 0, "charge": 0.06}, {"atoms": "Ga2–O1", "group": "OH", "length_ang": 1.839, "bond_order": 0.67, "charge": -0.88, "hydrogen_bonds_accepted": 1}, {"atoms": "Ga2–O3", "group": "OH", "length_ang": 1.845, "bond_order": 0.66, "charge": -0.89, "hydrogen_bonds_accepted": 1}, {"atoms": "Ga2–O4", "group": "OH₂", "length_ang": 1.945, "bond_order": 0.45, "charge": -0.71, "hydrogen_bonds_accepted": 0}, {"atoms": "Ga2–Br6", "group": "Br", "length_ang": 2.361, "bond_order": 0.89, "charge": -0.37, "hydrogen_bonds_accepted": 0}]}], "barrier": {"at_25_C_kJ_per_mol": {"ωB97M-V": 73.4, "PBE0-D3(BJ)": 60.7, "r²SCAN-D4": 55.5, "LC-ωPBE-D3(BJ)": 61.0, "CCSD(T)": 74.2, "ωB97M-V in C-PCM": 72.3}, "range_over_the_methods_kJ_per_mol": 18.7, "that_range_as_percent_of_ωB97M-V's_barrier": 25, "by_ωB97M-V_it_runs": "from intermediate 1 to saddle 2", "its_parts_by_ωB97M-V_kJ_per_mol": {"energy_in_a_vacuum": 89.3, "the_continuum": -11.1, "zero_point_energy": -9.6, "thermal_enthalpy": -3.6, "minus_T_times_entropy": 8.4}, "the_same_rise_by_the_structures'_B3LYP-D4_kJ_per_mol": 63.1}, "rates": [{"celsius": 25, "barrier_by_ωB97M-V_kJ_per_mol": 73.4, "log10_of_the_rate_per_second_with_1_mol_per_L_of_etchant_with_its_parts_together": {"ωB97M-V": -0.1, "PBE0-D3(BJ)": 2.2, "r²SCAN-D4": 3.1, "LC-ωPBE-D3(BJ)": 2.1, "CCSD(T)": -0.2, "ωB97M-V in C-PCM": 0.1}}, {"celsius": 80, "barrier_by_ωB97M-V_kJ_per_mol": 74.5, "log10_of_the_rate_per_second_with_1_mol_per_L_of_etchant_with_its_parts_together": {"ωB97M-V": 1.8, "PBE0-D3(BJ)": 3.7, "r²SCAN-D4": 4.5, "LC-ωPBE-D3(BJ)": 3.7, "CCSD(T)": 1.7, "ωB97M-V in C-PCM": 2.0}}], "net_reaction": {"about": "That bond's reaction with the neutral reagent, between separate molecules in the continuum with no explicit water, each at 1 mol/L but for water, which is pure. Against eight measured equilibria, ωB97M-V's net reactions are 28 kJ/mol (109%) too favourable for the four in which HF replaces a borate's OH, and 6 (47%) off on average for the rest.", "smiles": "Br + [OH][Ga]([OH])(<-[OH2])[PH2] >> P + [OH][Ga]([OH])(<-[OH2])[Br]", "free_energy_at_25_C_kJ_per_mol": {"ωB97M-V": -91.3, "PBE0-D3(BJ)": -86.5, "r²SCAN-D4": -89.6, "LC-ωPBE-D3(BJ)": -88.6, "CCSD(T)": -88.2, "ωB97M-V in C-PCM": -90.8}, "energy_without_thermal_terms_by_ωB97M-V_kJ_per_mol": -91.9}, "starts_in_the_search": 10461, "doubts": ["Some of these results are doubtful; see the notes after them."], "series": ["Ga(OH)₂(H₂O) bound to an element of group V, in which what changes is the group that leaves", "M(OH)₂(H₂O)–PH₂, in which what changes is the element M", "Ga(OH)₂(H₂O)–PH₂ with each etchant"], "structures_ang": {"the separate cluster": ["O -1.151 -0.376 1.801", "Ga -0.416 0.372 0.276", "O -0.012 2.095 0.812", "O 1.518 -0.405 0.326", "P -1.247 -0.120 -1.848", "H -1.547 -1.241 1.620", "H 0.282 2.644 0.070", "H 1.588 -1.322 0.006", "H 1.930 -0.399 1.209", "H -0.044 0.250 -2.509", "H -0.902 -1.498 -1.764"], "the reactants' complex": ["O -1.489 0.436 -0.359", "Ga -0.384 -1.209 -0.606", "O -0.988 -2.189 0.839", "O 1.293 -0.544 0.155", "P -0.177 -1.749 -2.848", "Br 0.044 3.303 -0.460", "O 0.717 1.202 2.082", "O -1.865 0.046 2.240", "O 2.344 1.165 -1.533", "H -1.019 1.302 -0.501", "H -1.624 -2.873 0.581", "H 1.144 0.032 0.963", "H 1.774 0.051 -0.505", "H 0.347 -3.043 -2.575", "H -1.524 -2.197 -2.942", "H 1.713 1.899 -1.347", "H 0.579 1.978 1.491", "H 1.385 1.478 2.728", "H -1.636 -0.881 1.995", "H -0.997 0.454 2.444", "H 2.149 0.897 -2.446", "H -1.787 0.442 0.603"], "saddle 1": ["O 1.106 -1.380 0.090", "Ga 1.296 0.404 0.577", "O -0.366 0.588 1.662", "O 0.542 1.498 -0.896", "P 3.037 1.331 1.804", "Br 3.330 0.304 -1.856", "O -2.310 -1.089 1.400", "O -1.265 -1.921 -0.938", "O -1.700 0.597 -1.817", "H 1.814 -1.576 -0.548", "H -0.215 0.733 2.611", "H -0.344 1.162 -1.284", "H 1.216 1.425 -1.609", "H 3.068 2.521 1.029", "H 2.192 1.882 2.810", "H -2.085 -1.501 0.527", "H -3.149 -0.624 1.260", "H -1.139 -0.075 1.569", "H -1.765 0.682 -2.781", "H -0.326 -1.802 -0.603", "H -1.628 -0.375 -1.637", "H -1.310 -2.787 -1.370"], "intermediate 1": ["O -0.715 1.299 -0.599", "Ga -1.217 -0.455 -1.057", "O -0.181 -1.459 0.272", "O -0.578 -0.662 2.724", "P -0.769 -1.133 -3.244", "Br -3.464 -0.814 -0.297", "O -1.111 1.884 1.998", "O 2.372 -1.128 -0.190", "O 1.984 1.501 -0.701", "H -1.116 1.952 -1.194", "H 0.816 -1.394 0.103", "H -1.373 -1.052 3.116", "H -0.802 0.295 2.564", "H 0.634 -1.210 -3.020", "H -0.999 -2.508 -2.965", "H 2.337 -0.158 -0.406", "H -0.420 2.506 2.269", "H -0.964 1.734 1.025", "H 2.647 -1.565 -1.011", "H -0.338 -1.186 1.236", "H 2.267 2.066 0.033", "H 0.991 1.489 -0.655"], "saddle 2": ["O -2.553 0.595 0.281", "Ga -1.401 1.350 -0.973", "O -0.988 -0.109 -2.057", "O 1.346 0.051 2.006", "P 0.535 2.165 0.125", "Br -2.516 3.054 -2.239", "O 0.090 -2.154 -0.723", "O 2.570 -1.603 0.275", "O -0.998 -1.194 1.669", "H -2.955 1.263 0.856", "H -0.434 0.140 -2.811", "H 1.909 -0.535 1.423", "H 1.083 1.072 1.215", "H 0.236 3.421 0.687", "H 1.493 2.512 -0.847", "H 3.104 -1.143 -0.391", "H -0.305 -1.418 -1.275", "H -0.117 -2.980 -1.186", "H -1.605 -0.529 1.253", "H 1.727 -1.843 -0.186", "H 0.451 -0.409 2.002", "H -0.671 -1.706 0.896"], "intermediate 2": ["O -0.578 0.503 1.466", "Ga -1.175 0.568 -0.299", "O -0.192 -0.081 -1.744", "O -2.061 -1.305 -0.062", "P 0.069 2.909 -0.358", "Br -3.272 1.636 -0.783", "O -0.182 -3.018 0.580", "O 1.784 -1.566 -0.574", "O 2.102 0.177 1.576", "H -0.981 -0.232 1.954", "H 0.178 0.625 -2.293", "H -2.533 -1.619 -0.850", "H -1.378 -2.018 0.162", "H 0.039 3.657 -1.553", "H 1.449 2.976 -0.070", "H -0.414 3.881 0.543", "H -0.248 -3.889 0.159", "H 0.609 -2.577 0.161", "H 2.032 -0.971 0.172", "H 1.129 -1.027 -1.086", "H 1.120 0.346 1.571", "H 2.502 1.024 1.330"], "saddle 3": ["O -0.612 0.520 1.383", "Ga -1.301 0.345 -0.322", "O -0.210 -0.100 -1.743", "O -2.093 -1.481 -0.063", "P 0.191 3.070 -0.406", "Br -3.258 1.584 -0.820", "O -0.182 -3.082 0.591", "O 1.758 -1.608 -0.562", "O 2.069 0.213 1.520", "H -1.038 -0.100 1.996", "H 0.164 0.686 -2.170", "H -2.579 -1.833 -0.827", "H -1.381 -2.176 0.180", "H 0.202 4.011 -1.466", "H 1.551 3.228 -0.040", "H -0.338 3.947 0.573", "H -0.218 -3.960 0.183", "H 0.600 -2.621 0.173", "H 2.009 -0.998 0.171", "H 1.112 -1.072 -1.087", "H 1.088 0.377 1.499", "H 2.468 1.049 1.235"], "the products' complex": ["O 0.519 2.113 -1.514", "Ga 0.829 1.335 0.123", "O -0.635 1.433 1.241", "O 1.072 -0.516 -0.426", "P 1.867 -1.983 2.430", "Br 2.848 1.960 1.176", "O -1.074 -1.322 -1.501", "O -2.537 -0.393 0.602", "O -1.141 0.812 -3.204", "H 0.321 3.059 -1.443", "H -0.398 1.323 2.174", "H 0.214 -0.907 -0.876", "H 1.301 -1.107 0.332", "H 1.357 -1.278 3.549", "H 3.217 -1.995 2.861", "H -3.349 0.088 0.383", "H -1.713 -1.043 -0.795", "H -1.169 -0.633 -2.207", "H 1.543 -3.279 2.905", "H -1.880 0.306 0.863", "H -0.674 0.692 -4.044", "H -0.519 1.333 -2.629"]}, "notes_on_the_results": {"doubts": ["For saddle 1: the surface is so flat that the vibrations don't confirm it as a saddle."]}, "run_times": ["search by a learned potential (OrbMol-v2) plus a model of solvation, 7 runs (11 to 22 atoms): 83 to 1,601 s each on 16 vCPUs (AMD EPYC, Intel Xeon).", "convergence of saddles, with the descents to their ends, by B3LYP-D4 in C-PCM water, in PySCF, 4 runs (22 atoms): 552 to 834 s each on 8 vCPUs (AMD EPYC, Intel Xeon).", "relaxation of the lowest candidates by B3LYP-D4 in C-PCM water, in PySCF, 4 runs (22 atoms): 388 to 905 s each on 8 vCPUs (AMD EPYC, Intel Xeon).", "vibrations by B3LYP-D4 in C-PCM water, in PySCF, 8 runs (22 atoms): 462 to 886 s each on 16 vCPUs (AMD EPYC, Intel Xeon).", "def2-TZVPD single points in PySCF, in four functionals in SMD water, and in ωB97M-V also in C-PCM and a vacuum, 13 runs (2 to 22 atoms): 16 to 943 s each on 4 vCPUs (AMD EPYC, Intel Xeon).", "relaxation of the lowest candidates by B3LYP-D4 in C-PCM water, in PySCF, 5 runs (2 to 11 atoms): 14 to 141 s each on 4 vCPUs (AMD EPYC).", "vibrations by B3LYP-D4 in C-PCM water, in PySCF, 5 runs (2 to 11 atoms): 7 to 268 s each on 4 vCPUs (AMD EPYC, Intel Xeon).", "search by a learned potential (OrbMol-v2) plus a model of solvation, 3 runs (2 to 9 atoms): 14 to 193 s each on 4 vCPUs (AMD EPYC)."]}